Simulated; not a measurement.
{"title": "GeCl₄ leaving (*Ge)GeCl₃, with a neighbour's Cl, on Ge(100)-(2×1), with one Cl on each dimer atom (after 2 Cl₂)", "sort": "elimination of a saturated product", "process": "chemical etching, by neutral molecules or atoms in a vacuum, with no ions, light or solvent", "equation": "(*Ge)GeCl₃ + *Ge–Cl → *Ge–*Ge + GeCl₄(g), where the two that stay were already bonded before the step", "notation": "A star marks an atom that is bound to the rest of the solid, a dot a dangling bond, and (g) one molecule or atom in the gas.", "surface": "Ge(100)-(2×1), with one Cl on each dimer atom. The surface had already been through (*Ge)₂(*GeCl)GeCl + Cl₂(g) → (*Ge)₂GeCl₂ + *GeCl₂. Then came (*Ge)₂GeCl₂ + Cl₂(g) → (*Ge)GeCl₃ + *GeCl. Each earlier step gave the lowest such product that a search found, whatever its barrier.", "series": [{"series": "A surface atom takes a neighbour's end group (the atom's end groups: Cl₃; the atom's bonds to the solid: 1; the earlier steps: 2 × Cl₂; the group that moves: Cl)", "what_changes": "the surface and its site", "here": "Ge(100)-(2×1), with one Cl on each dimer atom; site 1; (*Ge)GeCl₃"}, {"series": "A surface atom takes a neighbour's end group (the surface: Ge(100)-(2×1), with one X on each dimer atom; the site: 1; the atom's end groups: X₃; the atom's bonds to the solid: 1; the earlier steps: 2 × X₂; the group that moves: X)", "what_changes": "the halogen X", "here": "Cl"}], "method": {"slab": "The slab was cut from the bulk crystal, with 7 atomic layers and an H-capped back. The lowest 2 layers and their H are held. For this record DFT relaxed all but the 32 held atoms of the slab's 84 (Ge₅₆H₁₆Cl₁₂), in a periodic cell of 11.31 by 11.31 Å at 90° (1.28 nm²) that is 30 Å high.", "dft": "Plane-wave PAW DFT, with a cutoff of 510 eV (around which the plane waves fade out), a 2×2 mesh of k-points shifted from Γ by 0.5 and 0.5 of a step, Gaussian smearing of 0.01 eV and a dipole correction. Each gas is one molecule in a box, at the same cutoff. Structures were converged on r²SCAN+rVV10's own forces, to 0.03 eV/Å unless a doubt says otherwise, by our optimiser, in which a learned potential only chooses the next point. Each energy is then a single point with a search for lower electronic states, magnetic ones included. The values in HSE06-D3(BJ), rev-vdW-DF2 and RPBE are such single points on r²SCAN+rVV10's structures, and not those methods' own minima or saddles. RPBE has no dispersion term, so can put a state that dispersion binds, as it does a large adsorbed molecule, far too high.", "search": "Paths were searched with the potential PET-MAD (PET-MAD-S 1.6, learned from r²SCAN without spin), with D3(BJ) added. From 3 choices of reacting atoms it relaxed 97 poses with the bonds half made, tried to climb from 4 of them to saddles, and drove the bonds from 10 other starts, and found 8 paths, repeats included. 5 of the lowest paths were then tried in DFT. The record gives the lowest, preferring those without side reactions. Each saddle has a negative curvature in DFT, and was followed down on both sides. A lower path, or another reaction altogether, may exist. Beside those counts, a second search from 23 new starts, with another learned potential, offered DFT two further paths. The lowest product was also sought by a second search, from new starts.", "zero_point_terms": "They are harmonic, from the vibrations of 11 atoms at and around the reacting bonds, with all the others held."}, "known_errors": ["Against seven measured activation energies of eliminations from silanes, halodisilanes and germanes in the gas, r²SCAN+rVV10 with zero-point terms was off by 0.18 eV on average (8%), and missed our mark on the changes between like reactions (0.28 eV off, or about 100% of their mean size). On those molecules ωB97M-V (7%) and CCSD(T) (5%) met our marks. Taking SiF₂, SiCl₂, GeCl₂ or GeBr₂ out of a whole dimer on a perfect (100) terrace needed about twice the energy that their measured desorption temperatures imply (2.1 eV or 93% more, for an assumed prefactor of 10¹⁴ per second), which missed our mark, so a real face probably loses them by another route.", "In a random 44 steps with a whole barrier, a harder search from another seed moved that by a mean 0.04 eV (3%), and lowered no highest saddle by over 0.05 eV, but in two it found only a barrier 0.3 or 0.5 eV (5 or 48%) higher. Of eight with a partial or stray path, it lowered one by 1.05 eV (75% of those barriers' mean). Of 11 with no barrier, it gave a saddle in one. ", "Energies are electronic ones, extrapolated to no smearing, with no zero-point, thermal or entropy terms and no spin–orbit coupling. They hold for this slab and coverage, and the slab's size wasn't varied for this case.", "A surface that earlier steps prepared may not be in its lowest form. ", "The earlier steps leave the group in a pit, where its neighbours' new atoms can press on it, and its leaving relieves that strain. "], "doubts": ["Some of these results are doubtful; see the notes after them."], "reacting_bonds": {"mechanism_searched": "The reacting Ge atom takes Cl from a nearby atom, and leaves. The two atoms that lose a bond are free to join.", "site_and_mechanism": "from a nearby atom", "bonds_to_form": ["Ge49–Cl74"], "bonds_to_break": ["Ge50–Cl74", "Ge49–Ge42"], "pairs_that_the_search_drew_together": ["Ge50–Ge42"]}, "outcome": "Two saddles were found on the path.", "values": [{"quantity": "barrier", "definition": "The energy of saddle 1 less that of the surface before the step. It's the path's largest rise from a minimum to a later saddle.", "eV": {"r²SCAN+rVV10": 0.43, "HSE06-D3(BJ)": 0.53, "rev-vdW-DF2": 0.21, "RPBE": -0.46}, "agreement": "The slab's 3 methods with dispersion span 0.32 eV, or 74% of r²SCAN+rVV10's value. RPBE, without dispersion, has the opposite sign to r²SCAN+rVV10.", "zero_point_term_to_add_eV": {"r²SCAN+rVV10": -0.03}}, {"quantity": "reverse barrier", "definition": "The energy of saddle 1 less that of the path's end. It's the largest such rise on the way back from the path's end.", "eV": {"r²SCAN+rVV10": 0.63, "HSE06-D3(BJ)": 0.77, "rev-vdW-DF2": 0.57, "RPBE": 0.93}, "agreement": "The slab's 3 methods with dispersion span 0.20 eV, or 32% of r²SCAN+rVV10's value.", "zero_point_term_to_add_eV": {"r²SCAN+rVV10": -0.01}}, {"quantity": "largest rise", "definition": "Each method's own largest rise from one state to a later one, between the reactants and the products, among the states that it calculated. In r²SCAN+rVV10 it's from the surface before the step to saddle 1.", "eV": {"r²SCAN+rVV10": 0.43, "HSE06-D3(BJ)": 0.53, "rev-vdW-DF2": 0.21, "RPBE": 0.0}, "agreement": "The slab's 3 methods with dispersion span 0.32 eV, or 74% of r²SCAN+rVV10's value.", "zero_point_term_to_add_eV": {"r²SCAN+rVV10": -0.03}}, {"quantity": "reaction energy", "definition": "The energy of the products apart less that of the surface before the step. It's negative where the step releases energy. The surface after is the lowest of 2 relaxed forms.", "eV": {"r²SCAN+rVV10": -0.31, "HSE06-D3(BJ)": -0.19, "rev-vdW-DF2": -0.6, "RPBE": -2.58}, "agreement": "The slab's 3 methods with dispersion agree on the sign, and span 0.41 eV, or 132% of r²SCAN+rVV10's value. RPBE, without dispersion, has the same sign as r²SCAN+rVV10.", "zero_point_term_to_add_eV": {"r²SCAN+rVV10": -0.03}}, {"quantity": "reaction energy before anything leaves", "definition": "The energy of the path's end less that of the surface before the step.", "eV": {"r²SCAN+rVV10": -0.2, "HSE06-D3(BJ)": -0.23, "rev-vdW-DF2": -0.37, "RPBE": -1.39}, "agreement": "The slab's 3 methods with dispersion agree on the sign, and span 0.17 eV, or 85% of r²SCAN+rVV10's value. RPBE, without dispersion, has the same sign as r²SCAN+rVV10.", "zero_point_term_to_add_eV": {"r²SCAN+rVV10": -0.02}}, {"quantity": "desorption energy of what leaves", "definition": "The energy of the products apart less that of the path's end. It includes the surface's relaxation afterwards, and no barrier to it was searched for.", "eV": {"r²SCAN+rVV10": -0.11, "HSE06-D3(BJ)": 0.05, "rev-vdW-DF2": -0.24, "RPBE": -1.2}, "agreement": "The slab's 3 methods with dispersion disagree on the sign, and span 0.29 eV, or 264% of r²SCAN+rVV10's value. RPBE, without dispersion, has the same sign as r²SCAN+rVV10.", "zero_point_term_to_add_eV": {"r²SCAN+rVV10": -0.02}}], "rate_constants": {"about": "log₁₀ of rates in s⁻¹ over one saddle at one site, by harmonic transition-state theory. Each takes its method's energies, and r²SCAN+rVV10's quantum vibrations of the atoms that the zero-point terms cover, with those under 50 cm⁻¹ raised to that. The spread is that of the methods with dispersion. It isn't the whole error, since tunnelling, other paths, anharmonic motion and the other atoms' entropy are left out. None is given where a barrier is too low for the theory, or from a molecule that the method binds by under 3kT. They haven't been checked against measurements, and aren't rates of growth or etching.", "tables": [{"of": "From the surface before the step over saddle 1.", "rates": [{"celsius": 25, "log10_per_second": {"r²SCAN+rVV10": 6.5, "HSE06-D3(BJ)": 4.8, "rev-vdW-DF2": 10.3, "RPBE": null}, "spread_in_decades": 5.5}, {"celsius": 250, "log10_per_second": {"r²SCAN+rVV10": 9.6, "HSE06-D3(BJ)": 8.6, "rev-vdW-DF2": 11.8, "RPBE": null}, "spread_in_decades": 3.2}, {"celsius": 600, "log10_per_second": {"r²SCAN+rVV10": 11.2, "HSE06-D3(BJ)": 10.7, "rev-vdW-DF2": null, "RPBE": null}}]}]}, "notes": ["A separate search over sites and conformers found no product of this equation alone that lies more than 0.05 eV below this path's."], "states": {"about": "All of these are r²SCAN+rVV10's, unless a key names another method. An atom's number is its place in the cell, and a bonded neighbour is any atom within about 1.3 times the sum of the covalent radii, which at a saddle can be a mere contact. Energies count from the surface before the step, with any arriving gas far away. An imaginary wavenumber is from DFT's curvature along a direction that the optimiser's model gave, so its size is a lower limit. Bader's charges are left out where their basins were doubtful, and on a slab with covalent bonds between like atoms, where their signs can mislead. Löwdin's are on another scale, and are too positive by the electrons that their orbitals miss, as their mean shows. Atoms' moments are Hirshfeld's. A slab's gap and edges are those of the whole thin slab at its k-points, surface states and underside included, so they aren't the material's own. Those points omit Γ, so they can overstate even the slab's gap, and serve only to compare states. Where a molecule has no bound empty level, its LUMO is a state of its box. The dipole is the whole cell's, and is positive where its positive end is on top.", "in_order": [{"state": "the surface before the step", "is": "a minimum", "energy_eV": 0.0, "lengths_Å": {"Ge49–Cl74": 3.89, "Ge50–Cl74": 2.16, "Ge49–Ge42": 2.56, "Ge50–Ge42": 2.49}, "bonded_neighbours_Å": {"Ge42": "Ge50 2.49, Ge37 2.52, Ge34 2.54, Ge49 2.56", "Ge49": "Cl83 2.16, Cl73 2.19, Cl81 2.19, Ge42 2.56", "Ge50": "Cl74 2.16, Ge47 2.41, Ge42 2.49, Ge53 2.51", "Cl74": "Ge50 2.16"}, "loewdin_charges_e": {"Ge42": 0.05, "Ge49": 0.73, "Ge50": 0.31, "Cl74": -0.19, "mean of all atoms": 0.03}, "gap_eV": {"r²SCAN+rVV10": 1.32, "HSE06-D3(BJ)": 1.73}, "band_edges_from_the_vacuum_eV": {"r²SCAN+rVV10": {"highest_filled": -6.62, "lowest_empty": -5.3}, "HSE06-D3(BJ)": {"highest_filled": -6.87, "lowest_empty": -5.14}}, "dipole_e_Å": -1.26}, {"state": "the path's start", "is": "a minimum", "energy_eV": 0.0, "lengths_Å": {"Ge49–Cl74": 3.88, "Ge50–Cl74": 2.16, "Ge49–Ge42": 2.56, "Ge50–Ge42": 2.48}}, {"state": "saddle 1", "is": "a saddle", "energy_eV": 0.43, "lengths_Å": {"Ge49–Cl74": 3.19, "Ge50–Cl74": 2.14, "Ge49–Ge42": 3.79, "Ge50–Ge42": 2.46}, "angles_deg": {"Ge50–Cl74–Ge49": 93, "Ge42–Ge49–Cl74": 66}, "imaginary_wavenumber_per_cm": 38, "bonded_neighbours_Å": {"Ge42": "Ge50 2.46, Ge34 2.49, Ge37 2.51, Cl84 2.66", "Ge49": "Cl73 2.18, Cl81 2.19, Cl83 2.20", "Ge50": "Cl74 2.14, Ge47 2.43, Ge42 2.46, Ge53 2.53", "Cl74": "Ge50 2.14"}, "loewdin_charges_e": {"Ge42": 0.11, "Ge49": 0.61, "Ge50": 0.31, "Cl74": -0.14, "mean of all atoms": 0.03}, "moments_muB": {"cell": 0.0, "Ge49": 0.23, "Ge42": -0.18}, "gap_eV": {"r²SCAN+rVV10": 0.46, "HSE06-D3(BJ)": 0.71}, "dipole_e_Å": -1.59, "other_bonds_since_the_reactants": "Ge42–Cl84 formed"}, {"state": "intermediate 1", "is": "a minimum", "energy_eV": 0.22, "lengths_Å": {"Ge49–Cl74": 3.32, "Ge50–Cl74": 2.16, "Ge49–Ge42": 4.91, "Ge50–Ge42": 2.45}}, {"state": "saddle 2", "is": "a saddle", "energy_eV": 0.4, "lengths_Å": {"Ge49–Cl74": 2.66, "Ge50–Cl74": 2.25, "Ge49–Ge42": 5.25, "Ge50–Ge42": 2.44}, "angles_deg": {"Ge50–Cl74–Ge49": 133, "Ge42–Ge49–Cl74": 47}, "imaginary_wavenumber_per_cm": 85, "bonded_neighbours_Å": {"Ge42": "Ge50 2.44, Ge37 2.46, Ge34 2.48", "Ge49": "Cl81 2.14, Cl73 2.15, Cl83 2.15, Cl74 2.66", "Ge50": "Cl74 2.25, Ge42 2.44, Ge47 2.44, Ge53 2.51", "Cl74": "Ge50 2.25, Ge49 2.66"}, "loewdin_charges_e": {"Ge42": 0.01, "Ge49": 0.82, "Ge50": 0.24, "Cl74": -0.14, "mean of all atoms": 0.03}, "moments_muB": {"cell": 0.0, "Ge42": 0.29, "Ge49": -0.28, "Cl73": -0.11}, "gap_eV": {"r²SCAN+rVV10": 0.3, "HSE06-D3(BJ)": 0.44}, "dipole_e_Å": -1.14}, {"state": "the path's end", "is": "a minimum", "energy_eV": -0.2, "lengths_Å": {"Ge49–Cl74": 2.16, "Ge50–Cl74": 2.86, "Ge49–Ge42": 5.07, "Ge50–Ge42": 2.42}, "bonded_neighbours_Å": {"Ge42": "Ge50 2.42, Ge34 2.52, Ge37 2.54", "Ge49": "Cl83 2.10, Cl81 2.10, Cl73 2.11, Cl74 2.16", "Ge50": "Ge42 2.42, Ge47 2.44, Ge53 2.52, Ge37 3.04", "Cl74": "Ge49 2.16"}, "loewdin_charges_e": {"Ge42": -0.02, "Ge49": 1.04, "Ge50": 0.18, "Cl74": -0.14, "mean of all atoms": 0.03}, "gap_eV": {"r²SCAN+rVV10": 1.19, "HSE06-D3(BJ)": 1.56}, "dipole_e_Å": -0.72, "other_bonds_since_the_reactants": "Ge37–Ge50 formed"}, {"state": "the surface after the step", "is": "a minimum", "lengths_Å": {"Ge50–Ge42": 2.52}, "bonded_neighbours_Å": {"Ge42": "Ge37 2.44, Ge34 2.46, Ge50 2.52, Cl84 2.66", "Ge50": "Ge42 2.52, Ge47 2.57, Ge53 2.60"}, "loewdin_charges_e": {"Ge42": 0.22, "Ge50": 0.02, "mean of all atoms": 0.03}, "gap_eV": {"r²SCAN+rVV10": 1.06, "HSE06-D3(BJ)": 1.45}, "band_edges_from_the_vacuum_eV": {"r²SCAN+rVV10": {"highest_filled": -6.39, "lowest_empty": -5.33}, "HSE06-D3(BJ)": {"highest_filled": -6.63, "lowest_empty": -5.18}}, "dipole_e_Å": -1.1, "other_bonds_since_the_reactants": "Ge42–Cl84 formed"}, {"state": "the leaving gas", "is": "a molecule of GeCl₄", "lengths_Å": {"Ge49–Cl74": 2.11}, "bonded_neighbours_Å": {"Ge49": "Cl81 2.11, Cl73 2.11, Cl83 2.11, Cl74 2.11", "Cl74": "Ge49 2.11"}, "loewdin_charges_e": {"Ge49": 1.06, "Cl74": -0.19, "mean of all atoms": 0.06}, "homo_lumo_gap_eV": {"r²SCAN+rVV10": 5.29, "HSE06-D3(BJ)": 6.33}}]}, "structures": {"about": "Positions in Å of the reacting groups and the atoms that hold them, with the vacuum along +z. The minima and saddles are r²SCAN+rVV10's. The slab is periodic in its plane, so two bonded atoms may be printed a cell apart.", "the path's start": "Ge34 5.71 8.43 12.85; Ge37 8.44 5.68 12.65; Ge42 7.22 7.06 14.37; Ge47 10.05 9.89 13.96; Ge49 6.53 6.54 16.79; Ge50 9.28 8.07 15.34; Ge53 10.94 6.18 15.27; Cl73 6.12 8.67 17.02; Cl74 9.43 9.07 17.25; Cl81 8.44 6.00 17.70; Cl83 5.21 5.76 18.30; Cl84 4.20 5.85 15.26", "saddle 1": "Ge34 5.71 8.49 12.71; Ge37 8.39 5.70 12.64; Ge42 7.16 7.18 14.25; Ge47 10.08 9.87 13.98; Ge49 6.48 6.97 17.97; Ge50 9.18 8.06 15.33; Ge53 10.88 6.18 15.34; Cl73 6.07 8.59 19.37; Cl74 8.77 9.06 17.18; Cl81 8.32 6.04 18.71; Cl83 4.91 5.53 18.51; Cl84 5.06 5.75 15.04", "saddle 2": "Ge34 5.72 8.45 12.70; Ge37 8.46 5.67 12.52; Ge42 7.03 6.89 14.11; Ge47 9.97 9.83 14.05; Ge49 7.30 7.58 19.31; Ge50 9.01 7.87 15.15; Ge53 10.82 6.14 15.25; Cl73 6.74 9.28 20.50; Cl74 8.71 8.56 17.27; Cl81 8.68 6.33 20.38; Cl83 5.56 6.44 18.79; Cl84 4.57 5.63 15.54", "the path's end": "Ge34 5.76 8.39 12.72; Ge37 8.50 5.72 12.55; Ge42 6.80 6.64 14.20; Ge47 9.92 9.79 14.03; Ge49 7.70 8.01 19.00; Ge50 8.88 7.73 14.81; Ge53 10.79 6.14 15.20; Cl73 7.19 9.60 20.29; Cl74 8.93 8.85 17.44; Cl81 8.80 6.54 20.02; Cl83 5.99 7.18 18.09; Cl84 4.25 5.52 15.73"}, "notes_on_the_results": {"doubts": ["The layer is crowded, with a Cl of the reacting atom 3.14 Å from another atom's, and the energies include that strain or its relief.", "The products apart lie below the path's end, so the surface or the molecule has rearranged, and the desorption energy is no plain binding energy."]}, "run_times": ["search for the lowest product with the learned potential PET-MAD and D3(BJ), 3 runs (82 to 84 atoms): 138 to 235 s each on 16 vCPUs (AMD EPYC).", "r²SCAN+rVV10 relaxation, with the learned potential PET-MAD choosing the steps, 9 runs (79 to 84 atoms): 44 to 204 s each on 16 vCPUs (AMD EPYC, AMD EPYC 9755, Intel Xeon).", "r²SCAN+rVV10 single point, with a search for lower electronic states, 16 runs (79 to 84 atoms): 86 to 1,915 s each on 16 vCPUs (AMD EPYC, AMD EPYC 9755, Intel Xeon).", "r²SCAN+rVV10 relaxation of a molecule in the DFT code, with the learned potential PET-MAD choosing the steps, 3 runs (2 to 5 atoms): 10 to 51 s each on 8 vCPUs (AMD EPYC, Intel Xeon).", "r²SCAN+rVV10 single point of a molecule in the DFT code, with a search for lower electronic states, 3 runs (2 to 5 atoms): 13 to 57 s each on 8 vCPUs (AMD EPYC, Intel Xeon).", "relaxations with the learned potential PET-MAD and D3(BJ) (84 atoms): 212 s on 8 vCPUs (AMD EPYC).", "search for the step's paths with the learned potential PET-MAD and D3(BJ) (84 atoms): 1,527 s on 16 vCPUs (AMD EPYC).", "starts for a second search with the learned potential PET-MAD and D3(BJ) (84 atoms): 230 s on 8 vCPUs (AMD EPYC).", "searches for saddles and their ends with a learned potential, and not DFT (84 atoms): 18 s on one shared H100.", "single points on a second search's paths with the learned potential PET-MAD and D3(BJ) (84 atoms): 97 s on 4 vCPUs (AMD EPYC).", "r²SCAN+rVV10 search for saddles and their ends in the DFT code, with the learned potential PET-MAD choosing the steps (84 atoms): 22,941 s on 16 vCPUs (Intel Xeon 6975P-C).", "first guesses at the step's saddles with the learned potential PET-MAD and D3(BJ) (84 atoms): 194 s on 16 vCPUs (AMD EPYC).", "relaxations with a learned potential, and not DFT (79 atoms): 9 s on one shared H100.", "checks of the proposed structures with the learned potential PET-MAD and D3(BJ) (84 atoms): 42 s on 8 vCPUs (AMD EPYC).", "rev-vdW-DF2 single point of a molecule in the DFT code, with a search for lower electronic states (5 atoms): 42 s on 8 vCPUs (Intel Xeon).", "RPBE single point of a molecule in the DFT code, with a search for lower electronic states (5 atoms): 25 s on 8 vCPUs (Intel Xeon).", "HSE06-D3(BJ) single point of a molecule in the DFT code, with a search for lower electronic states (5 atoms): 49 s on 8 vCPUs (Intel Xeon).", "rev-vdW-DF2 single point, with a search for lower electronic states (84 atoms): 145 s on 16 vCPUs (AMD EPYC).", "RPBE single point, with a search for lower electronic states (84 atoms): 67 s on 16 vCPUs (AMD EPYC).", "HSE06-D3(BJ) single point, with a search for lower electronic states (84 atoms): 22 s on one H200.", "rev-vdW-DF2 single points on 4 structures in the DFT code, with a search for lower electronic states (84 atoms): 1,475 s on 16 vCPUs (Intel Xeon).", "RPBE single points on 4 structures in the DFT code, with a search for lower electronic states (84 atoms): 759 s on 16 vCPUs (Intel Xeon).", "HSE06-D3(BJ) single points on 4 structures in the DFT code, with a search for lower electronic states (84 atoms): 4,158 s on 32 vCPUs (AMD EPYC 9755).", "r²SCAN+rVV10 force constants by finite differences in the DFT code, 5 runs (79 to 84 atoms): 639 to 22,584 s each on 16 vCPUs (AMD EPYC, Intel Xeon).", "r²SCAN+rVV10 force constants by finite differences in the DFT code (5 atoms): 201 s on 8 vCPUs (Intel Xeon)."]}